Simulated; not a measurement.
{"formula": "CuNiCrO4", "space_group": "Imma", "property": "Bader charges", "method": {"name": "r²SCAN+U (U = 3 eV on Cu, 2.4 eV on Ni and 1 eV on Cr), with Bader's analysis of the density", "program": "our DFT code", "known_error": "In our tests on over 100 crystals, our DFT code's and VASP's mean charges of an element differed by 0.01 e in the median, and by about 0.3 e at most, in perchlorates, where our DFT code's match a calculation with all the electrons."}, "notes": ["Sites are numbered by element in the order of the structure's list, and are given only where an element's atoms differ by 0.05 e or more.", "A Bader charge is not an oxidation state: in a salt it's usually smaller, and in an alloy it also counts how the atoms share the space.", "Our own script averages the atoms' charges, and gives any maximum of the density on a bond between two like atoms of a non-metal or metalloid to those atoms.", "Electrons between the atoms, as in an electride, count as an atom's unless the density has a maximum there.", "The remaining notes are on the crystal's structure and ground state.", "r²SCAN+U can choose the wrong magnetic order, or give one to a crystal that really has none."], "caution": "The crystal's structure or ground state is in some doubt; see the notes after the results.", "structure": {"cell": {"a": 5.893, "b": 5.961, "c": 7.961}, "sites": [["Cu", "4e", 0, 0.25, 0.632], ["Ni", "4a", 0, 0, 0], ["Cr", "4c", 0.25, 0.25, 0.25], ["O", "8h", 0, 0.0339, 0.2574], ["O", "8i", 0.2187, 0.25, 0.0084]], "relaxed_in": "r²SCAN+U (U = 3 eV on Cu, 2.4 eV on Ni and 1 eV on Cr)", "starting_structure": "a calculated one from the Alexandria database"}, "values": {"mean_charges_e": {"Cu": 1.18, "Ni": 1.39, "Cr": 1.95, "O": -1.13}, "charges_of_unlike_sites_e": {"O1": -1.17, "O2": -1.09}, "mean_basin_volumes_Å3": {"Cu": 10.8, "Ni": 7.9, "Cr": 7.1, "O": 11.0}}, "ground_state": {"method": "r²SCAN+U", "program": "our DFT code", "energy_above_hull_meV_per_atom": 46, "magnetic_order": "ferrimagnetic"}, "notes_on_the_results": {"notes": ["The remaining notes are on the crystal's structure and ground state.", "The crystal comes out as a metal with its U, which suits insulators: a U favours moments, and an order of charges or orbitals that would open a gap can be missed."]}, "run_times": {"this_property": ["Our DFT code, r²SCAN+U single point with Bader charges (14 atoms, 9×9×9 k-mesh, spin-polarised): 45 s on 16 vCPUs (AMD EPYC)."]}}